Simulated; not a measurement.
{"formula": "Ca3HfZr2N6", "space_group": "C2/m", "property": "Seebeck coefficient against doping and temperature", "of": {"carriers": "electrons"}, "method": {"name": "Boltzmann equation at a constant relaxation time, on HSE06's bands with spin–orbit coupling, as our own script fitted them to its levels and r²SCAN's", "program": "The DFT code and BoltzTraP2 26.3.1", "known_error": "In our tests on 16 doped crystals with gaps under 1 eV in r²SCAN, it missed 66 measured coefficients by 20 μV/K in the median, and nine in ten by under 70."}, "notes": ["BoltzTraP2 interpolated the bands from 389 k-points that symmetry leaves distinct, and misses further points near the edges by about 2 meV.", "Each mass is that of one parabolic band with as many electrons and the same conductivity or Seebeck coefficient.", "The values without an axis are for grains of all orientations side by side. In so low a symmetry the axes are the conductivity's principal ones, which are found anew at each doping and temperature.", "While one sign of carrier conducts, the coefficient depends on how the relaxation time changes with energy, and not on its length. The second set of values has scattering in proportion to the density of states, which in doped crystals missed measurements by more, nearly always falling short, and sometimes had the wrong sign.", "The highest power factor is sought among the dopings of 10¹⁷ to 10²¹ per cm³ that give the coefficient the carriers' own sign, and leave the Fermi level within 0.5 eV of the gap.", "Doping only moves the Fermi level in the static crystal's bands, which is crude at 10²¹ per cm³. Phonon drag and polarons are left out, and whether the crystal can be so doped or so heated isn't calculated."], "structure": {"cell": {"a": 14.691, "b": 3.3, "c": 6.767, "beta": 105.31}, "sites": [["Ca", "2a", 0, 0, 0], ["Ca", "4i", 0.3335, 0, 0.6664], ["Hf", "2c", 0, 0, 0.5], ["Zr", "4i", 0.3337, 0, 0.1672], ["N", "4i", 0.1578, 0, 0.6016], ["N", "4i", 0.1744, 0, 0.0638], ["N", "4i", 0.4927, 0, 0.2718]], "relaxed_in": "r²SCAN", "starting_structure": "a calculated one from the Alexandria database"}, "values": {"net_doping_per_cm3": [1e+18, 1e+19, 1e+20, 1e+21], "seebeck_coefficient_microvolt_per_K": {"300 K": [-471, -276, -108, -28], "600 K": [-562, -365, -179, -53], "900 K": [-616, -419, -227, -76]}, "seebeck_coefficient_with_scattering_by_density_of_states_microvolt_per_K": {"300 K": [-419, -228, -75, -14], "600 K": [-512, -316, -136, -29], "900 K": [-564, -367, -179, -44]}, "seebeck_coefficient_by_axis_microvolt_per_K": {"best conducting": {"300 K": [-467, -273, -107, -28], "600 K": [-561, -364, -179, -51], "900 K": [-615, -418, -227, -71]}, "second": {"300 K": [-473, -278, -109, -28], "600 K": [-563, -366, -179, -55], "900 K": [-617, -419, -228, -80]}, "third": {"300 K": [-473, -278, -108, -27], "600 K": [-563, -366, -180, -54], "900 K": [-617, -420, -228, -78]}}, "conductivity_over_relaxation_time_1e18_per_ohm_m_s": {"300 K": [0.089, 0.89, 8.6, 75], "600 K": [0.086, 0.85, 8.4, 74], "900 K": [0.082, 0.82, 8.1, 72]}, "conductivity_over_relaxation_time_by_axis_1e18_per_ohm_m_s": {"best conducting": {"300 K": [0.094, 0.93, 8.8, 78], "600 K": [0.088, 0.88, 8.5, 76], "900 K": [0.084, 0.84, 8.3, 73]}, "second": {"300 K": [0.088, 0.88, 8.6, 73], "600 K": [0.085, 0.85, 8.4, 73], "900 K": [0.082, 0.82, 8.1, 72]}, "third": {"300 K": [0.086, 0.86, 8.4, 73], "600 K": [0.083, 0.83, 8.2, 72], "900 K": [0.081, 0.8, 7.9, 71]}}, "undoped_seebeck_coefficient_microvolt_per_K": {"900 K": -305}, "undoped_seebeck_coefficient_with_scattering_by_density_of_states_microvolt_per_K": {"900 K": -263}, "undoped_seebeck_coefficient_by_axis_microvolt_per_K": {"best conducting": {"900 K": -226}, "second": {"900 K": -222}, "third": {"900 K": -512}}, "undoped_conductivity_over_relaxation_time_1e18_per_ohm_m_s": {"900 K": 0.0017}, "undoped_conductivity_over_relaxation_time_by_axis_1e18_per_ohm_m_s": {"best conducting": {"900 K": 0.0018}, "second": {"900 K": 0.0018}, "third": {"900 K": 0.0014}}, "undoped_carriers_of_each_sign_per_cm3": {"900 K": 1.3e+16}, "fermi_level_above_the_conduction_band_bottom_eV": {"300 K": [-0.08, -0.01, 0.08, 0.39], "600 K": [-0.21, -0.09, 0.06, 0.39], "900 K": [-0.36, -0.18, 0.02, 0.37]}, "conductivity_mass_in_electron_masses": {"300 K": [0.32, 0.32, 0.33, 0.38], "600 K": [0.33, 0.33, 0.34, 0.38], "900 K": [0.34, 0.34, 0.35, 0.39]}, "seebeck_mass_in_electron_masses": {"300 K": [0.84, 0.84, 0.85, 0.92], "600 K": [0.85, 0.85, 0.86, 0.9], "900 K": [0.86, 0.87, 0.87, 0.88]}, "highest_power_factor_over_relaxation_time_1e10_W_per_m_K2_s": {"300 K": 10, "600 K": 28, "900 K": 51}, "doping_at_that_power_factor_per_cm3": {"300 K": 6e+19, "600 K": 2e+20, "900 K": 3e+20}, "seebeck_coefficient_at_that_power_factor_microvolt_per_K": {"300 K": -137, "600 K": -134, "900 K": -138}, "gap_of_these_bands_eV": 1.38}, "ground_state": {"method": "r²SCAN", "program": "dft", "energy_above_hull_meV_per_atom": 1, "magnetic_order": "none"}, "notes_on_the_results": {"notes": ["The bands are r²SCAN's, corrected by a fit to HSE06's own levels at 42 k-points. Near the edges the fit misses a point that is left out of it by about 3 meV, on average.", "The bands have a gap of 1.38 eV, against a gap of 0.81 eV in r²SCAN with spin–orbit coupling.", "Within 0.3 eV of their bottom, the conduction bands have minima at the zone-boundary point k = (0.5, 0.5, 0) (2 valleys) and at the zone-boundary point k = (1, 0, 0) (one valley, 0.01 eV higher). Here k is in the reciprocal axes of the conventional cell. Valleys with a barrier of under 15 meV between them count as one.", "The undoped values hang on the gap, and the coefficient above all on the assumption that electrons and holes have the same relaxation time. At 900 K they hold only for a perfect crystal, since a real one's defects can outnumber so few carriers. At 300 and 600 K the gap is too wide for the sums to give them.", "The remaining notes are on the crystal's structure and ground state.", "At its size, the gap in r²SCAN is typically 20 to 40% too narrow, by our tests, and can be under half the real one."]}, "run_times": {"this_property": ["r²SCAN+SOC single point with band energies, 6 runs (12 atoms, 135 k-points): from 12 s (bands at 12 k-points) to 52 s (bands at 83 k-points) on 16 vCPUs, summing to 2.8 min.", "Gaussian-process model of a hybrid's correction to the bands, 3 runs: 1 to 2 s each on 4 vCPUs (Intel Xeon), summing to 4 s.", "HSE06+SOC single point with band energies, 2 runs (12 atoms, 30 k-points, light settings): 58 s (bands at 12 k-points) and 73 s (bands at 18 k-points) on 16 vCPUs (AMD EPYC).", "BoltzTraP2, band interpolation and Boltzmann transport (12 atoms, 9 bands, 389 irreducible k-points): 8 s on 4 vCPUs (Intel Xeon).", "BoltzTraP2, band interpolation and search for valleys (12 atoms, 9 bands, 389 irreducible k-points): 5 s on 4 vCPUs (AMD EPYC).", "Together these used 80 vCPU-minutes."]}}